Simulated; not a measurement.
{"material": "amorphous Hf₂Nd₂O₇ on Si", "family": "amorphous insulators on silicon, germanium and other cubic channels", "design": {"channel": "Si", "host": "Hf", "guest": "Nd", "share": 0.5, "nitrogen": 0}, "what": "one cell of amorphous Hf₂Nd₂O₇", "formula": "Hf18Nd18O63", "method": "Quenched from the melt with the learned potential PET-MAD, which also gave the vibrations, and relaxed with its cell in r²SCAN (our DFT code). The gap with vibrations is from one snapshot, so its difference from the gap at rest is noisy. A gap is at Γ. It passes over one filled level for every 20 anions, and up to as many empty ones that are spread over fewer than ten atoms. The optical permittivity is from r²SCAN in VASP.", "check_against_measurements": {"summary": "This method failed its check, against internal photoemission from one group on 12 channels and photoemission from seven groups on silicon. Between channels, a change in the insulator's conduction edge over the channel's valence edge was 0.68 eV off (root mean square), where 0.5 was allowed and predicting no change gives 0.70. A change of insulator was 0.69 eV off for electrons, against 0.64, and 0.87 for holes, against 0.92. Without silica, both were about twice as far off as predicting no change. Against internal photoemission, the conduction edges of insulators other than silica lay 0.5 eV too low on silicon, on average, and 0.5 eV too high on germanium. Barriers for holes were 0.7 eV too high on average, and Al₂O₃'s and HfO₂'s on silicon 0.9 to 2.3 eV too high. Nine of the alloy channels weren't compared, SiGe among them. The channel's gap, which the barrier for electrons subtracts, is unchecked, as are the density, the permittivity and the bonds.", "properties": {}}, "known_limit": "Where our DFT code holds a lanthanide's 4f shell in the core, it uses pslibrary's PAW files with an added f projector. That projector was set by agreement with VASP, so a repeat in VASP isn't wholly independent.", "caveats": ["The learned potential treated Nd as La. DFT has Nd with its 4f shell in the core, so the edges leave out any 4f levels.", "By our own rule, a cell is partly crystallised if its cations' strongest Bragg peak is over half a perfect crystal's. Glassy ones have 0.15 to 0.4 of it, and some lie between.", "The hybrid's gaps of these glasses can miss those of real films by about 2 eV either way. Silica's is 9.9 eV against a measured 8.9 (Afanas'ev and Stesmans, 2000)."], "quench_ps": 13.8, "partly_crystallised": true, "density_g_cm3": 7.823, "optical_permittivity_zz": 4.074, "gap_ev": {"r2scan": 4.19, "hse06": 5.17, "dielectric_dependent_pbe0": 5.876, "dielectric_dependent_pbe0_with_vibrations": 5.8}, "cations": {"Hf": {"anions_around": 5.833, "median_bond_angstrom": 2.072}, "Nd": {"anions_around": 6.944, "median_bond_angstrom": 2.446}}, "largest_force_left_ev_angstrom": 0.046, "structure_from_learned_potential": {"lattice_angstrom": [[11.41, 0.0, 0.0], [0.0, 11.41, 0.0], [0.0, 0.0, 11.41]], "sites_fractional": [["Hf", 0.89, 0.1098, 0.0609], ["O", 0.2418, 0.496, 0.029], ["O", 0.7029, 0.4179, 0.9757], ["Nd", 0.0987, 0.3307, 0.1152], ["Hf", 0.1334, 0.1977, 0.5902], ["Nd", 0.6569, 0.874, 0.6359], ["Nd", 0.1592, 0.7968, 0.4721], ["Hf", 0.4159, 0.3561, 0.6948], ["O", 0.4057, 0.0169, 0.1573], ["O", 0.8994, 0.6398, 0.3112], ["O", 0.9951, 0.4872, 0.9981], ["Nd", 0.3118, 0.333, 0.3857], ["O", 1.0, 0.0033, 0.9444], ["O", 0.6618, 0.5491, 0.2453], ["O", 0.7959, 0.7648, 0.5197], ["Nd", 0.812, 0.843, 0.9422], ["Nd", 0.9066, 0.6743, 0.6662], ["O", 0.4577, 0.5859, 0.0581], ["Hf", 0.7282, 0.4022, 0.5651], ["Nd", 0.8718, 0.2059, 0.3518], ["O", 0.1148, 0.6059, 0.5395], ["O", 0.3554, 0.7355, 0.5027], ["O", 0.7746, 0.0768, 0.4835], ["O", 0.5759, 0.3271, 0.63], ["Nd", 0.0181, 0.471, 0.4164], ["Hf", 0.0171, 0.9442, 0.7535], ["O", 0.4373, 0.7267, 0.2527], ["O", 0.5755, 0.7402, 0.4515], ["Nd", 0.1057, 0.6584, 0.9573], ["Hf", 0.5868, 0.6868, 0.1504], ["Hf", 0.4571, 0.8624, 0.3973], ["O", 0.0432, 0.5555, 0.7735], ["O", 0.3614, 0.4883, 0.5801], ["O", 0.4179, 0.5026, 0.331], ["Hf", 0.9016, 0.8085, 0.2353], ["Hf", 0.3942, 0.4441, 0.9503], ["O", 0.0042, 0.1411, 0.1956], ["Hf", 0.1762, 0.012, 0.9752], ["O", 0.7221, 0.7177, 0.7823], ["O", 0.1174, 0.3671, 0.6466], ["Hf", 0.7365, 0.6492, 0.4053], ["O", 0.9772, 0.7889, 0.8417], ["O", 0.6203, 0.5356, 0.5027], ["O", 0.1719, 0.9476, 0.137], ["O", 0.7645, 0.1845, 0.176], ["Nd", 0.6402, 0.2085, 0.8808], ["Nd", 0.9557, 0.3663, 0.8145], ["O", 0.454, 0.2967, 0.8584], ["O", 0.2918, 0.872, 0.9673], ["O", 0.4682, 0.2306, 0.3059], ["O", 0.575, 0.9779, 0.3379], ["O", 0.0036, 0.1166, 0.6763], ["Nd", 0.1482, 0.0477, 0.3127], ["O", 0.289, 0.4313, 0.8018], ["O", 0.5491, 0.1847, 0.07], ["Nd", 0.8504, 0.5325, 0.1258], ["Hf", 0.4576, 0.5965, 0.4711], ["O", 0.1921, 0.4676, 0.2753], ["O", 0.4087, 0.3685, 0.1127], ["O", 0.8443, 0.946, 0.142], ["O", 0.0219, 0.8788, 0.3386], ["O", 0.0927, 0.2446, 0.4309], ["O", 0.0409, 0.8377, 0.6228], ["O", 0.2549, 0.6691, 0.7918], ["O", 0.7005, 0.6589, 0.0096], ["O", 0.2038, 0.0405, 0.5348], ["Nd", 0.624, 0.0055, 0.1462], ["O", 0.9397, 0.7271, 0.0852], ["Hf", 0.3301, 0.8544, 0.1471], ["Hf", 0.8179, 0.1238, 0.6514], ["O", 0.8644, 0.2871, 0.563], ["Hf", 0.3797, 0.1854, 0.1274], ["O", 0.2513, 0.1667, 0.0028], ["Hf", 0.3176, 0.5604, 0.1835], ["O", 0.296, 0.8938, 0.3281], ["O", 0.9408, 0.3881, 0.248], ["O", 0.5079, 0.5337, 0.829], ["Nd", 0.6114, 0.3449, 0.2062], ["O", 0.8379, 0.9576, 0.7287], ["O", 0.7185, 0.7714, 0.2482], ["Nd", 0.4282, 0.7457, 0.8757], ["O", 0.5172, 0.8293, 0.0624], ["O", 0.4912, 0.8829, 0.7593], ["O", 0.9665, 0.2469, 0.9821], ["O", 0.7787, 0.4812, 0.7335], ["O", 0.1847, 0.9962, 0.7944], ["O", 0.8076, 0.235, 0.7857], ["O", 0.843, 0.5296, 0.5038], ["Hf", 0.6778, 0.5513, 0.8618], ["O", 0.3259, 0.2284, 0.6148], ["O", 0.6936, 0.3136, 0.4022], ["Hf", 0.1946, 0.5387, 0.6883], ["O", 0.2288, 0.7024, 0.1436], ["O", 0.7427, 0.0468, 0.966], ["Nd", 0.3574, 0.0188, 0.6896], ["O", 0.4677, 0.9681, 0.5359], ["O", 0.2422, 0.22, 0.2376], ["Nd", 0.579, 0.1393, 0.47], ["O", 0.6401, 0.0909, 0.6788]]}, "structure_after_r2scan": {"lattice_angstrom": [[11.323, -0.128, -0.071], [-0.128, 11.358, -0.132], [-0.071, -0.132, 11.256]], "sites_fractional": [["Hf", 0.8877, 0.1099, 0.0573], ["O", 0.2388, 0.4861, 0.0298], ["O", 0.677, 0.4031, 0.9695], ["Nd", 0.0944, 0.3273, 0.1236], ["Hf", 0.1346, 0.1981, 0.593], ["Nd", 0.6503, 0.8764, 0.6433], ["Nd", 0.1527, 0.7932, 0.471], ["Hf", 0.4221, 0.3596, 0.6929], ["O", 0.4001, 0.0042, 0.1317], ["O", 0.9047, 0.6524, 0.3184], ["O", 0.9953, 0.4863, 0.0024], ["Nd", 0.3192, 0.3353, 0.3861], ["O", 0.0022, 0.0042, 0.9446], ["O", 0.6683, 0.546, 0.2374], ["O", 0.7931, 0.769, 0.5313], ["Nd", 0.8035, 0.8377, 0.9475], ["Nd", 0.8985, 0.675, 0.6757], ["O", 0.4545, 0.5917, 0.0532], ["Hf", 0.7339, 0.4024, 0.5615], ["Nd", 0.8685, 0.2098, 0.3462], ["O", 0.1241, 0.6023, 0.5372], ["O", 0.352, 0.737, 0.4909], ["O", 0.7758, 0.083, 0.4804], ["O", 0.5789, 0.3241, 0.6229], ["Nd", 0.0209, 0.4526, 0.4402], ["Hf", 0.0159, 0.9417, 0.7551], ["O", 0.4483, 0.757, 0.2302], ["O", 0.5749, 0.7456, 0.4542], ["Nd", 0.1037, 0.659, 0.9577], ["Hf", 0.5969, 0.6872, 0.1443], ["Hf", 0.4597, 0.8665, 0.3918], ["O", 0.0438, 0.5583, 0.7756], ["O", 0.3602, 0.4879, 0.5788], ["O", 0.4219, 0.5133, 0.3304], ["Hf", 0.902, 0.8172, 0.2386], ["Hf", 0.3937, 0.4393, 0.9482], ["O", 0.0007, 0.1432, 0.1981], ["Hf", 0.1773, 0.0071, 0.9769], ["O", 0.7095, 0.7205, 0.7851], ["O", 0.1116, 0.3704, 0.6426], ["Hf", 0.7401, 0.6543, 0.4103], ["O", 0.9737, 0.7877, 0.8451], ["O", 0.6239, 0.5395, 0.5087], ["O", 0.1543, 0.9481, 0.1421], ["O", 0.7599, 0.1874, 0.1707], ["Nd", 0.6402, 0.2074, 0.8768], ["Nd", 0.959, 0.3717, 0.8189], ["O", 0.453, 0.2877, 0.8516], ["O", 0.2773, 0.8476, 0.9771], ["O", 0.47, 0.2306, 0.304], ["O", 0.5715, 0.9866, 0.3283], ["O", 0.0053, 0.1195, 0.6847], ["Nd", 0.1428, 0.0539, 0.3215], ["O", 0.2862, 0.422, 0.7991], ["O", 0.5458, 0.1802, 0.0633], ["Nd", 0.8634, 0.5424, 0.1412], ["Hf", 0.4589, 0.6002, 0.4789], ["O", 0.1944, 0.4569, 0.2805], ["O", 0.4117, 0.3665, 0.1124], ["O", 0.8348, 0.947, 0.1408], ["O", 0.0192, 0.8906, 0.3495], ["O", 0.0942, 0.2396, 0.4313], ["O", 0.0413, 0.829, 0.6266], ["O", 0.2614, 0.6609, 0.8038], ["O", 0.7222, 0.6392, 0.0128], ["O", 0.1978, 0.0368, 0.5387], ["Nd", 0.6205, 0.0053, 0.134], ["O", 0.945, 0.7328, 0.0896], ["Hf", 0.3005, 0.8513, 0.1594], ["Hf", 0.8204, 0.1233, 0.6508], ["O", 0.8784, 0.2981, 0.5502], ["Hf", 0.3797, 0.1799, 0.1294], ["O", 0.2449, 0.167, 0.005], ["Hf", 0.3123, 0.5521, 0.1837], ["O", 0.2899, 0.9044, 0.336], ["O", 0.9419, 0.3889, 0.2562], ["O", 0.504, 0.5287, 0.8201], ["Nd", 0.6157, 0.3417, 0.1973], ["O", 0.8366, 0.9576, 0.7248], ["O", 0.721, 0.7718, 0.2566], ["Nd", 0.4313, 0.748, 0.8805], ["O", 0.588, 0.8236, 0.0293], ["O", 0.4774, 0.8856, 0.7575], ["O", 0.9621, 0.2473, 0.9795], ["O", 0.7887, 0.4881, 0.7396], ["O", 0.1909, 0.9882, 0.7966], ["O", 0.8015, 0.2521, 0.7689], ["O", 0.8479, 0.534, 0.5062], ["Hf", 0.6766, 0.5446, 0.8634], ["O", 0.3263, 0.2327, 0.6032], ["O", 0.6947, 0.3166, 0.3981], ["Hf", 0.1958, 0.5382, 0.6909], ["O", 0.2141, 0.6909, 0.1645], ["O", 0.7424, 0.0474, 0.9565], ["Nd", 0.3581, 0.026, 0.6845], ["O", 0.4727, 0.974, 0.5339], ["O", 0.2429, 0.2152, 0.2405], ["Nd", 0.5822, 0.1412, 0.4661], ["O", 0.641, 0.0892, 0.6799]]}, "run_times": ["r²SCAN and HSE06 on the channel's crystal in our DFT code (8 atoms): 26 s on 16 vCPUs (Intel Xeon).", "melt, quench and vibrations of the glass with PET-MAD, 6 runs (99 atoms): 936 to 2,551 s each on 4 vCPUs (AMD EPYC, Intel Xeon).", "r²SCAN relaxation of the glass in our DFT code, 6 runs (99 atoms): 188 to 785 s each on 16 vCPUs (AMD EPYC, Intel Xeon).", "levels of the glass in our DFT code, once with HSE06 and twice with dielectric-dependent PBE0, 6 runs (99 atoms): 411 to 823 s each on 16 vCPUs (AMD EPYC, Intel Xeon).", "melt and quench of the insulator on the channel with PET-MAD, 10 runs (214 atoms): 956 to 1,427 s each on 16 vCPUs (AMD EPYC).", "r²SCAN relaxation of the stack in our DFT code, 10 runs (214 atoms): 167 to 447 s each on 16 vCPUs (AMD EPYC, Intel Xeon)."]}